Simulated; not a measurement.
{"formula": "Hf2Fe3Ir", "space_group": "R-3m", "property": "plasma frequency and Fermi velocity", "method": {"name": "r²SCAN", "program": "The DFT code and BoltzTraP2 26.3.1", "known_error": "In our tests on 28 metals, its plasma frequencies missed the measured ones by 13% in the median and were mostly too high, most of all in the magnets Fe and FeSn, at 1.7 and 2.6 times the measured."}, "notes": ["BoltzTraP2 interpolated the bands from 231 irreducible k-points. The sums over the Fermi surface are at 300 K, without spin–orbit coupling. The plasma frequency is Drude's, unscreened. All electrons are taken to have one mean free path λ, which isn't calculated. Correlations that make electrons heavier are left out.", "These are the figures of the magnetic order that is given, and can change much with that order.", "The remaining notes are on the crystal's structure and ground state.", "r²SCAN puts the magnetic metals Cr, Fe and Co too low in energy beside many of their compounds, so one that has been made can seem unstable, most of all where that element is among its competing phases.", "r²SCAN can give a metal moments that are too large, or that the real one lacks, and can choose the wrong order."], "values": {"plasma_frequency_eV": 3.67, "rms_fermi_velocity_1e5_m_per_s": 3.8, "resistivity_times_mean_free_path_1e-16_ohm_m2": 14.6, "lowest_plasma_frequency_eV": 3.65, "highest_plasma_frequency_eV": 3.68, "resistivity_times_mean_free_path_along_best_axis_1e-16_ohm_m2": 14.1, "resistivity_times_mean_free_path_along_worst_axis_1e-16_ohm_m2": 14.8, "spin_polarisation_of_current_percent": 6}, "structure": {"cell": {"a": 4.981, "c": 12.705}, "sites": [["Hf", "6c", 0, 0, 0.3766], ["Fe", "9d", 0.5, 0, 0.5], ["Ir", "3a", 0, 0, 0]], "relaxed_in": "r²SCAN", "starting_structure": "a calculated one from the Alexandria database"}, "ground_state": {"method": "r²SCAN", "program": "dft", "energy_above_hull_meV_per_atom": 6, "magnetic_order": "ferromagnetic"}, "notes_on_the_results": {"notes": ["The plasma frequency is 3.68 eV in the ab plane and 3.65 along c, with a root mean square of 3.67.", "The resistivity times λ is 14.8 × 10⁻¹⁶ Ω m² in the ab plane and 14.1 along c, with a harmonic mean of 14.6.", "The mean plasma frequency is 2.67 eV for the majority spin and 2.52 eV for the minority spin, which add in squares. In these sums the two spins have 0.19 and 0.35 states per eV and atom, with root-mean-square velocities of 4.64 and 3.24 × 10⁵ m/s. With one relaxation time, the current's spin polarisation is 6%, in favour of the majority spin."]}, "run_times": {"this_property": ["r²SCAN single point with band energies, 3 runs (6 atoms, 1,024 k-points, spin-polarised): from 10 s (bands at 111 k-points) to 25 s (bands at 320 k-points) on 16 vCPUs (AMD EPYC), summing to 54 s.", "BoltzTraP2, band interpolation and Boltzmann transport, 2 runs (6 atoms, 10 bands): 8 s (111 irreducible k-points) and 8 s (231 irreducible k-points) on 4 vCPUs (AMD EPYC).", "Together these used 15 vCPU-minutes."]}}